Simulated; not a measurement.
{"formula": "CrCoPt2", "space_group": "I4/mmm", "property": "magnetocrystalline anisotropy and orbital moments", "method": {"name": "r²SCAN with spin–orbit coupling, in the projected form, by second variation, summed by tetrahedra", "program": "dft", "known_error": "On 20 ferromagnetic metals in our tests, given their measured structures and orders, it had the measured easy direction for 16 and the anisotropy constant within a factor of two for 10, but another order can reverse its sign. r²SCAN has no unique form for spins that can tilt. On 60 random magnets with small cells, in the DFT code but with smearing, older PAW data and coarser k-meshes, the spin–orbit part in its multicollinear form, which we trust less, differed from the projected form's by a median of 21%, and had the other sign for 6. In the projected form, second variation came within 10% of self-consistent runs for 56 of the 58 of those that had both."}, "notes": ["With so heavy an element, second variation can be a third off a self-consistent result.", "The anisotropy is for 0 K, and includes the dipolar energy. We haven't tested the orbital moments against measurements.", "The remaining notes are on the crystal's structure and ground state.", "r²SCAN puts the magnetic metals Cr, Fe and Co too low in energy beside many of their compounds, so one that has been made can seem unstable, most of all where that element is among its competing phases.", "r²SCAN can give a metal moments that are too large, or that the real one lacks, and can choose the wrong order."], "caution": "The crystal's structure or ground state is in some doubt; see the notes after the results.", "values": {"anisotropy_constant_MJ_per_m3": 4.17, "anisotropy_energy_meV_per_magnetic_atom": 0.72, "easy_axis": "c", "hard_axis": "[1 −1 0]", "direction_is_clear_of_the_k_point_error": true, "orbital_moments_μB": {"spins along c": {"Cr": 0.025, "Co": 0.088}, "spins along [110]": {"Cr": 0.044, "Co": 0.062}}}, "structure": {"cell": {"a": 3.842, "c": 7.513}, "sites": [["Cr", "2a", 0, 0, 0], ["Co", "2b", 0, 0, 0.5], ["Pt", "4d", 0, 0.5, 0.25]], "relaxed_in": "r²SCAN", "starting_structure": "a calculated one from the Alexandria database"}, "ground_state": {"method": "r²SCAN", "program": "dft", "energy_above_hull_meV_per_atom": 58, "magnetic_order": "antiferromagnetic", "kind_of_order_is_decided_in_this_method": false}, "notes_on_the_results": {"notes": ["In the calculated order, spins are opposed in half of the Co–Cr pairs at 2.72 Å and in none at 3.76 Å. The real crystal's pattern can be another.", "Spin–orbit coupling is added to the collinear state by second variation. In r²SCAN the spin moments within atomic spheres are Cr ±2.97, Co ±2.08 μB. The magnetic atoms are taken to be those of Cr and Co.", "The easiest direction is c. Spins along [110] cost 0.72 meV per magnetic atom more, and along [1 −1 0], the hardest, 1.44. The barrier between the first two is K = 4.17 MJ/m³, to within about 0.57 from the k-points and how they are summed. The order has less symmetry than the crystal, and this is for the domain whose spins are reversed by the shortest step along [1 −1 1] and kept by that along [111].", "In meV per magnetic atom, the energy along [110] less that along c is made of +0.55 from spin–orbit coupling in second variation with smearing, +0.20 from removing the smearing and −0.03 from the dipolar fields between the atoms (without a sample's shape). Half the change in each element's spin–orbit energy is Cr −0.09, Co +0.14, Pt +0.47. That splits what two elements cause together equally between them, and would add up to the first part if second order were exact.", "Orbital moments are means over a site's atoms, projected on orthogonalised (Löwdin) atomic orbitals, in second variation, and positive where parallel to the atom's spin.", "The dipolar part is summed over the spin density of the run without spin–orbit coupling. It leaves out each atom's field on itself, taking an atom to be all the points that lie nearest to it.", "In its projected form, r²SCAN sees the spin density only along the direction that is being tested, so a tilt of the spins away from that direction has no exchange field.", "The finest k-mesh has 10,368 points. The directions' energies are summed on it by tetrahedra, which have no smearing but converge more slowly with the k-mesh. The density, the spin and orbital moments and the elements' shares have a Gaussian smearing of 0.1 eV. The PAW data and the cutoff, of 627 eV, are the defaults of the DFT code.", "The remaining notes are on the crystal's structure and ground state.", "Another structure of this formula, one from the Materials Project in space group P4/mmm, lies 12 meV per atom below the crystal.", "The magnetic order is undecided, since the lowest states are too close to rank with confidence.", "In its magnetic order, a distortion strains the crystal by up to 0.2%, which is averaged out in the structure that is given."]}, "run_times": {"this_property": ["r²SCAN single point (8 atoms, 384 k-points, spin-polarised): 2.0 min on 4 vCPUs (Intel Xeon).", "NumPy and SciPy, dipolar sum over the spin density: 7 s on 4 vCPUs (Intel Xeon).", "r²SCAN single point with force-theorem magnetic anisotropy, continued from the converged state, 2 runs (8 atoms, 384 k-points, spin-polarised): 15 min (3,072-point k-mesh for the non-self-consistent bands) and 37 min (10,368-point k-mesh for the non-self-consistent bands) on 4 vCPUs (Intel Xeon).", "Together these used 3.6 vCPU-hours."]}}